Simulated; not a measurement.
{"formula": "Li2In2SiSe6", "space_group": "Cc", "property": "point defect", "of": {"defect": "Si on In's site", "site": ["In", "4a", 0.0222, 0.4035, 0.3127]}, "method": {"name": "r²SCAN+rVV10 supercell at one k-point, searched from several starting structures in PBEsol, corrected for its size, and set against HSE06's band edges", "program": "VASP 6.6.1, with our DFT code for the band edges and the permittivity, and pydefect 0.10.1 for the correction"}, "notes": ["Charges from +1 to −1 were calculated, in a supercell of 66 atoms whose images lie 12.6 Å apart. There, at one mean-value k-point, away from Γ, VASP relaxed twelve defect structures with PBEsol, and then, with r²SCAN+rVV10, the best at each charge that the defect held. A relaxation stops, often at its first step in the second functional, once it is predicted to gain under 4 meV more in the first or 8 meV in the second, and that gain is counted. One that runs out of steps may have up to 50 meV left. The size correction (after Kumagai and Oba) uses a static permittivity of 8.8 to 10.7 by axis. Of two sites it is on the one that is lowest at a charge of +1, by 0.00 eV in PBEsol. Its other charges were started only there, and on another site its levels may differ.", "The remaining notes are on the crystal's structure and ground state.", "The gap in r²SCAN+rVV10 is typically 20 to 30% too narrow, by our tests."], "caution": "Some of these results are doubtful; see the notes after them.", "structure": {"cell": {"a": 12.67, "b": 7.368, "c": 12.614, "beta": 109.92}, "sites": [["Li", "4a", 0, 0.1016, 0], ["Li", "4a", 0.2102, 0.3007, 0.6654], ["In", "4a", 0.0222, 0.4035, 0.3127], ["In", "4a", 0.3441, 0.0674, 0.0095], ["Si", "4a", 0.2749, 0.2328, 0.2516], ["Se", "4a", 0.0178, 0.2544, 0.4978], ["Se", "4a", 0.1979, 0.2638, 0.0627], ["Se", "4a", 0.2044, 0.0191, 0.8029], ["Se", "4a", 0.2305, 0.4795, 0.335], ["Se", "4a", 0.3959, 0.2364, 0.6222], ["Se", "4a", 0.4635, 0.2485, 0.3021]], "relaxed_in": "r²SCAN+rVV10", "starting_structure": "a measured one from the Crystallography Open Database"}, "values": {"host_band_gap_eV": 2.46, "stable_charges": [1, 0], "further_charges_may_be_stable": true, "transition_levels": [{"charges": "+1/0", "above_valence_band_eV": null, "below_conduction_band_eV": null}], "formation_energy_with_fermi_level_at_valence_band_top_eV": {"+1": -0.94, "0": null, "-1": 3.64}, "formation_energy_with_fermi_level_in_mid_gap_eV": 0.28, "growth_for_these_energies": {"favours_the_defect": "most", "chemical_potentials_from_elements_at_0_K_eV": {"Si": 0.0, "In": -0.73}, "in_equilibrium_with": ["solid SiSe₂ (structure by analogy)", "solid LiSiSe₂ (structure by analogy)"]}, "opposite_growth": {"chemical_potentials_from_elements_at_0_K_eV": {"Si": -1.62, "In": -1.7}, "in_equilibrium_with": ["elemental Se", "solid LiInSe₂ from the Materials Project", "solid LiIn₅Se₈ from Alexandria"], "adds_to_formation_energy_eV": 0.66}, "unpaired_electrons": {"+1": 0, "0": 1}}, "ground_state": {"method": "r²SCAN+rVV10", "program": "our DFT code", "energy_above_hull_meV_per_atom": 0, "magnetic_order": "none"}, "notes_on_the_results": {"notes": ["Aligned by the mean electrostatic potential, HSE06's valence-band top lies 0.32 eV below r²SCAN+rVV10's, and its conduction-band bottom 0.20 eV above r²SCAN+rVV10's, whose gap is 1.94 eV with the supercell's settings. Unless it is said below, a deep level stays put while those edges move, so its depth changes by that edge's shift.", "It isn't known whether the defect can turn negative.", "At a charge of +1, it has 4 Se at 2.32 Å, where In had 4 Se at 2.60 to 2.64 Å. At a charge of 0 the defect has the localised electron. 38% of its orbital is on one In, with 51% in all on four Se nearby. The In's 4 bonds to Se, of 2.59 to 2.69 Å, lengthen by between 0.15 and 0.32 Å.", "At a charge of −1 it or the atoms near it can rearrange, but the best such structure that was found misses being stable by 0.07 eV where it comes nearest: it has 4 Se at 2.52 to 2.96 Å, where In had 4 Se at 2.60 to 2.64 Å, and lies 0.3 Å off the site.", "The following capture's numbers are only for information, and aren't settled, since the energy of one of its two charges isn't. At a charge of 0 the defect can capture a hole from the valence-band top, which frees 2.06 eV. The atoms then move, by 6.1 amu^½ Å in mass-weighted distance, and give 0.76 eV to phonons, so the emission peaks at 1.31 eV. Of that relaxation, 0.12 eV is the correction for the cell's size, mostly for the ions' polarisation beyond it. The motion and its forces are only those within the cell. By the forces that set off that motion, the phonons' mean energy is 21 meV, and so the Huang–Rhys factor is 36. That makes the band 0.30 eV wide at half its height in the cold, and 0.48 eV at 300 K. The two states' parabolas cross 0.56 eV up, which is the classical barrier to capture without light. Any error in HSE06's gap passes into these energies.", "At a charge of 0 the electron is loosely trapped. In our tests such ones came out up to 1.1 eV deeper than in HSE06, so that charge's energy and levels aren't settled.", "These numbers aren't settled, and are only for information. With the Fermi level at the valence-band top, the formation energy came out at 1.12 eV at a charge of 0. A localised carrier's energy is from an orbital of the distorted cell without it, and moves with its band edge from r²SCAN to HSE06. Counted from the valence-band top, the runs put the level (+1/0) at 2.06 eV.", "With the Fermi level less than 0.94 eV above the valence-band top its energy is below zero, so it would form until it had pushed the Fermi level back.", "Only the nearest neighbours are listed, so longer bonds may be left out. HSE06 often makes so wide a gap too narrow, by a few tenths of an eV or, in the widest, by over 2 eV, so levels may lie further from one edge or both than is given, and one just inside the true gap may be missed. The edges' error also passes into the formation energies of charged states, and of those with a shallow or localised carrier."], "on_the_method": {"known_error": "This sort of defect wasn't checked systematically, but donors' levels deeper than 0.1 eV were 0.4 eV from measured ones on average, and anion vacancies' 0.6 eV; formation energies were 0.5 eV off for Schottky and Frenkel pairs, nearly all in halides, and a like calculation of neutral oxygen vacancies was 0.8 eV off."}}, "run_times": {"this_property": ["Our DFT code, r²SCAN single point (22 atoms, 24 k-points): 23 s on 4 vCPUs (AMD EPYC).", "Our DFT code, r²SCAN single point (22 atoms, 75 k-points): 15 s on 16 vCPUs (AMD EPYC).", "Our DFT code, r²SCAN single point with band energies (22 atoms, 24 k-points, bands at 54 k-points): 36 s on 16 vCPUs (Intel Xeon).", "Our DFT code, r²SCAN single point with band energies (22 atoms, 24 k-points, bands at 5 k-points): 22 s on 4 vCPUs (AMD EPYC).", "Our DFT code, HSE06 single point (22 atoms, 24 k-points): 2.8 min on 32 vCPUs (Intel Xeon).", "Our DFT code, r²SCAN single point with band energies (22 atoms, 32 k-points, bands at 4 k-points): 57 s on 4 vCPUs (Intel Xeon).", "Our DFT code, r²SCAN DFPT Γ-point phonons, permittivity and Born charges with their ground state (22 atoms, 30 k-points, further k-points of its own for the field's response): 7.0 min on 16 vCPUs (Intel Xeon).", "pydefect, finite-size charge corrections, 18 runs: 2 to 3 s each on 4 vCPUs (Intel Xeon), summing to 41 s.", "Its runs, timed or not, include those on the perfect crystal, and any on an element, but not those behind its hull of competing phases."]}}